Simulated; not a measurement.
{"formula": "La4Sn5Si2", "space_group": "P2/m", "property": "band gap", "method": {"name": "HSE06, without phonons or spin–orbit coupling", "program": "dft", "known_error": "In our tests HSE06 closed several narrow gaps, of up to 0.3 eV, and an optical one of 0.75 eV. A zero can also be false where the real crystal has a lower symmetry."}, "structure": {"cell": {"a": 7.585, "b": 4.57, "c": 8.931, "beta": 93.38}, "sites": [["La", "2m", 0.2638, 0, 0.6023], ["La", "2m", 0.2799, 0, 0.1395], ["Sn", "1b", 0, 0.5, 0], ["Sn", "2n", 0.0611, 0.5, 0.344], ["Sn", "2n", 0.3695, 0.5, 0.868], ["Si", "2n", 0.4185, 0.5, 0.382]], "relaxed_in": "r²SCAN", "starting_structure": "a calculated one from the Alexandria database"}, "values": {"band_gap_eV": 0.0, "band_gap_with_spin_orbit_eV": null}, "ground_state": {"method": "r²SCAN", "program": "dft", "energy_above_hull_meV_per_atom": 27, "band_gap_eV": 0.0, "band_gap_with_spin_orbit_eV": 0.0, "magnetic_order": "none"}, "notes_on_the_results": {"notes": ["HSE06 with spin–orbit coupling wasn't run, since so plain a metal would have no gap with it either."]}, "run_times": {"this_property": ["HSE06 single point with band energies (11 atoms, 54 k-points, bands at 13 k-points): 32 s on 16 vCPUs (AMD EPYC)."]}}